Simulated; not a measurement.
{"formula": "SrRhIn2Al2", "space_group": "Pmma", "property": "electric field gradients and quadrupole couplings", "method": {"name": "r²SCAN", "program": "dft", "known_error": "In our tests on 74 crystals, 83 quadrupole couplings of various elements lay typically 10% from the measured ones, and within 25% four times in five, though small ones can be far off."}, "notes": ["The gradients are for atoms at rest. Vzz is the tensor's principal value of largest size. A coupling is the size of eQVzz/h, for the isotope's tabulated quadrupole moment Q (Stone, IAEA, INDC(NDS)-0833, 2021). A site's number counts its element's sites in the structure's order.", "Spin–orbit coupling is left out, which can move the gradients at and beside In. In our tests it moved some heavy elements' by next to nothing, and Bi's in Bi₂Se₃ by over half."], "caution": "Some of these results are doubtful; see the notes after them.", "structure": {"cell": {"a": 8.344, "b": 4.217, "c": 7.356}, "sites": [["Sr", "2e", 0.25, 0, 0.3921], ["Rh", "2e", 0.25, 0, 0.844], ["In", "4j", 0.0541, 0.5, 0.7092], ["Al", "2a", 0, 0, 0], ["Al", "2f", 0.25, 0.5, 0.0444]], "relaxed_in": "r²SCAN", "starting_structure": "a calculated one from the Open Quantum Materials Database"}, "values": {"sites": {"Sr": {"Vzz_1e21_V_per_m2": -3.27, "asymmetry": 0.99, "isotope": "87Sr", "quadrupole_coupling_size_MHz": 24.1, "highest_NQR_line_MHz": 3.68}, "Rh": {"Vzz_1e21_V_per_m2": -1.22, "asymmetry": 0.23}, "In": {"Vzz_1e21_V_per_m2": 6.12, "asymmetry": 0.22, "isotope": "115In", "quadrupole_coupling_size_MHz": 114, "highest_NQR_line_MHz": 19.0}, "Al1": {"Vzz_1e21_V_per_m2": -6.03, "asymmetry": 0.11, "Vzz_axis": "towards a neighbouring Rh", "isotope": "27Al", "quadrupole_coupling_size_MHz": 21.4, "highest_NQR_line_MHz": 6.4}, "Al2": {"Vzz_1e21_V_per_m2": -2.12, "asymmetry": 0.85, "Vzz_axis": "along b", "isotope": "27Al", "quadrupole_coupling_size_MHz": 7.5, "highest_NQR_line_MHz": 2.03}}}, "ground_state": {"method": "r²SCAN", "program": "dft", "energy_above_hull_meV_per_atom": 117, "magnetic_order": "none"}, "notes_on_the_results": {"notes": ["By Löwdin's projections, Al1's p orbital along the axis of Vzz holds 0.83 electrons, and the two across it 0.61 each on average; Al2's p orbital along the axis of Vzz holds 0.76 electrons, and the two across it 0.67 each on average. These counts move charge from anions to cations, so they compare only between sites with like neighbours, and to about 0.03 electron. In our tests such counts followed large changes of a gradient, but not always those of about 10%.", "At Sr, Rh and In, a coarser mesh of k-points may change the gradient by up to a quarter, or by 0.04 × 10²¹ V/m² where it is small.", "Where the asymmetry is near 1, Vzz's sign and axis say little."]}, "run_times": {"this_property": ["r²SCAN single point with electric field gradients, 2 runs (12 atoms): 6 s (360 k-points) and 10 s (720 k-points) on 16 vCPUs (AMD EPYC).", "r²SCAN single point (12 atoms, 360 k-points): 9 s on 16 vCPUs (AMD EPYC).", "Together these used 6.7 vCPU-minutes."]}}